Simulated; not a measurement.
{"formula": "Ta4W2Al3C3", "space_group": "C2/c", "property": "relaxed structure and formation energy", "method": {"name": "r²SCAN", "program": "dft", "known_error": "On alloys and other crystals with few anions or none in our tests, it missed measured formation enthalpies by 0.05 eV per atom and volumes by 1.5% on average. Its competing phases and elements may have used any of our builds. Put on one zero, their energies agreed within 0.13 meV per atom in nine of ten, but about one magnetic run in fifty ended in another state."}, "notes": ["A learned potential took the relaxation's first steps, and DFT finished it. No distortion of lower symmetry was looked for, except any that an order of spins or orbitals brings, so the crystal may be unstable against one.", "The values with spin–orbit coupling rest on a further run, with no atom moved. All the others leave it out.", "The hull is built from a list of measured and predicted phases of these elements, in the same method. Most of those were relaxed by a learned potential and then loosely by DFT, which in a few left the potential's cell as it was.", "In our tests the cohesive energies of 22 transition metals missed by 0.4 eV per atom on average, and a compound carries its elements' errors in proportion.", "The states at the Fermi level are averaged over about 0.1 eV.", "A label such as Ta1 counts that element's sites, in the structure's order.", "The formation energy is relative to bcc Ta, bcc W, fcc Al and graphite.", "Our list of phases has no other structure of this formula, so none was compared."], "values": {"formation_energy_eV_per_atom": -0.405, "energy_above_hull_meV_per_atom": 87, "cohesive_energy_eV_per_atom": 7.19, "band_gap_eV": 0.0, "states_at_fermi_level_per_eV_per_atom": 0.3, "unenhanced_sommerfeld_coefficient_mJ_per_K2_per_mol_of_atoms": 0.7, "density_g_per_cm3": 12.07, "volume_Å3_per_atom": 13.86, "magnetic_order": "none", "formation_energy_with_spin_orbit_eV_per_atom": -0.399, "band_gap_with_spin_orbit_eV": 0.0, "states_at_fermi_level_with_spin_orbit_per_eV_per_atom": 0.3, "dimensions_of_bonding": 3, "is_polar": false, "nearest_neighbours_Å": {"W–C": 2.13, "Ta–C": 2.16, "W–Al": 2.77}, "neighbours": {"Ta1 and Ta2": "3 C at 2.16 to 2.17 Å, 3 Al at 2.84 Å, 4 W at 3.02 to 3.06 Å and 5 Ta at 3.05 to 3.09 Å", "W": "3 C (1 at 2.13 and 2 at 2.14 Å), 3 Al at 2.77 Å, 1 W at 2.96 Å and 8 Ta (2 at 3.02, 2 at 3.05 and 4 at 3.06 Å)", "Al1 and Al2": "2 W at 2.77 Å, 6 Al (2 at 2.83 and 4 at 3.17 Å) and 4 Ta at 2.84 Å [anticuboctahedron]", "C1": "2 W at 2.13 Å and 4 Ta at 2.17 Å [CW₂Ta₄ octahedron]", "C2": "2 W at 2.14 Å and 4 Ta (2 at 2.16 and 2 at 2.17 Å) [CW₂Ta₄ octahedron]"}, "lowest_mixture_of_other_formulas": [{"formula": "Ta3AlC2", "space_group": "P6_3/mmc", "share_of_atoms": 0.333, "formation_energy_eV_per_atom": -0.653, "structure_is_from": "the Materials Project"}, {"formula": "Ta6C5", "space_group": "P3_112", "share_of_atoms": 0.306, "formation_energy_eV_per_atom": -0.718, "structure_is_by_analogy": true}, {"formula": "W3Al8", "space_group": "C2/m", "share_of_atoms": 0.218, "formation_energy_eV_per_atom": -0.2, "structure_is_by_analogy": true}, {"formula": "W3Al", "space_group": "Pm-3n", "share_of_atoms": 0.143, "formation_energy_eV_per_atom": -0.082, "structure_is_by_analogy": true}], "energy_above_that_mixture_meV_per_atom": 87}, "structure": {"cell": {"a": 9.165, "b": 5.291, "c": 14.055, "beta": 102.59}, "sites": [["Ta", "8f", 0.114, 0.0838, 0.0921], ["Ta", "8f", 0.2196, 0.0833, 0.4078], ["W", "8f", 0.054, 0.417, 0.9131], ["Al", "4e", 0, 0.892, 0.25], ["Al", "8f", 0.1543, 0.4292, 0.2501], ["C", "4c", 0.25, 0.25, 0], ["C", "8f", 0.0841, 0.2479, 0.5]], "relaxed_in": "r²SCAN", "before_relaxation": {"source": "a calculated one from the Open Quantum Materials Database", "space_group": "C2/c", "cell": {"a": 9.234, "b": 5.331, "c": 14.072, "beta": 102.65}, "sites": [["Ta", "8f", 0.1142, 0.0839, 0.0919], ["Ta", "8f", 0.2195, 0.0833, 0.4081], ["W", "8f", 0.0542, 0.4166, 0.9135], ["Al", "4e", 0, 0.8936, 0.25], ["Al", "8f", 0.1544, 0.4301, 0.2501], ["C", "4c", 0.25, 0.25, 0], ["C", "8f", 0.0841, 0.2479, 0.5]]}}, "notes_on_the_results": {"notes": ["Through its 3 C, each Ta shares edges with 2 Ta and 1 W, and corners with 5 Ta (Ta–C–Ta 89 to 180°) and 4 W. Through its 3 C, W shares edges with 2 Ta and 1 W, and corners with 8 Ta and 1 W (W–C–W 180°). That count leaves out Al.", "No lower state came from starting with parallel or opposed spins."]}, "run_times": {"relaxation_and_ground_state": ["The learned potential PET-MAD, first guess at the structure, which DFT may not use (24 atoms): 15 s on 4 vCPUs (AMD EPYC).", "r²SCAN single point, 12 runs: from 6 s (24 atoms, 120 k-points, light settings) to 71 s (48 atoms, 60 k-points, spin-polarised, light settings) on 16 vCPUs, summing to 5.3 min.", "r²SCAN relaxation (24 atoms, 120 k-points, 6 steps): 53 s on 16 vCPUs (Intel Xeon).", "r²SCAN single point with band energies (24 atoms, 160 k-points, bands at 215 k-points): 28 s on 16 vCPUs (AMD EPYC).", "r²SCAN single point with density of states (24 atoms, 60 k-points, 480-point k-mesh for the density of states): 13 s on 16 vCPUs (AMD EPYC).", "r²SCAN+SOC single point with density of states (24 atoms, 60 k-points, 480-point k-mesh for the density of states): 61 s on 16 vCPUs (Intel Xeon).", "Together these used 2.1 vCPU-hours."]}}